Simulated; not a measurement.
{"formula": "C16H10Br2O3", "space_group": "P-1", "property": "orbital make-up of the electronic states", "method": {"name": "r²SCAN+rVV10, with Löwdin's projections of the states", "program": "our DFT code", "known_error": "In our tests on 61 crystals, our DFT code and VASP agreed within 0.05 eV on a centre and 1 point on a share nine times in ten, but another choice of orbitals often changes a share by 10 to 60% of itself, and typically moves a centre by 0.1 eV, or by 0.3 for an early metal's d and 0.7 for a metal's p."}, "notes": ["Our DFT code projects the states on free atoms' orbitals, made orthogonal by Löwdin's method, and our own script averages over energy, so counts and shares are approximate.", "A shell's centre is the mean energy of the middle 80% of its filled states, over all its element's atoms, and its marks are the means around their 10% and 90% points. Its count includes its share of the bonds, so a formally empty shell has one too.", "What a shell has below the lowest energy that is counted, as in the 2s bands of N, O and F, is left out, so its count can be short.", "Energies are from the valence-band top, and states are counted down to −12 eV. A shell may have gaps between its marks, so its centre is a mean and needn't be a level. Weight in a distant band can pull a mark far out, and the centre too.", "The shares of the highest filled and the lowest empty state are means over any states that are degenerate with them. Those within 0.3 eV can differ, since a flatter band nearby can outweigh that state.", "The rest of the states lies in shells that aren't named, such as most elements' outer s, or in no orbital, as between the atoms.", "These states are calculated without spin–orbit coupling, which would split Br 4p.", "The remaining notes are on the crystal's structure and ground state.", "In a crystal of molecules, the gap in r²SCAN+rVV10 was typically 35 to 45% narrower than by G₀W₀ in our tests."], "structure": {"cell": {"a": 8.013, "b": 8.916, "c": 11.33, "alpha": 76.31, "beta": 75.23, "gamma": 71.15}, "sites": [["C", "2i", 0.0473, 0.1793, 0.0189], ["C", "2i", 0.0235, 0.6396, 0.8369], ["C", "2i", 0.0877, 0.2248, 0.1152], ["C", "2i", 0.0749, 0.273, 0.6176], ["C", "2i", 0.1032, 0.7278, 0.0314], ["C", "2i", 0.1757, 0.0046, 0.5582], ["C", "2i", 0.1857, 0.1629, 0.5309], ["C", "2i", 0.1775, 0.5469, 0.8846], ["C", "2i", 0.2137, 0.5913, 0.9843], ["C", "2i", 0.2839, 0.8976, 0.4802], ["C", "2i", 0.3006, 0.215, 0.4253], ["C", "2i", 0.2938, 0.4124, 0.8259], ["C", "2i", 0.4051, 0.1073, 0.3473], ["C", "2i", 0.399, 0.9475, 0.3737], ["C", "2i", 0.4267, 0.8026, 0.2199], ["C", "2i", 0.4578, 0.3235, 0.8476], ["H", "2i", 0.0207, 0.7772, 0.3071], ["H", "2i", -0.0062, 0.6035, 0.7613], ["H", "2i", 0.0856, 0.9657, 0.6406], ["H", "2i", 0.134, 0.0724, 0.9822], ["H", "2i", 0.1348, 0.763, 0.1065], ["H", "2i", 0.2055, 0.1533, 0.153], ["H", "2i", 0.244, 0.3864, 0.7547], ["H", "2i", 0.3058, 0.3386, 0.4058], ["H", "2i", 0.3279, 0.5171, 0.0258], ["H", "2i", 0.518, 0.3442, 0.9155], ["O", "2i", 0.0859, 0.4077, 0.6105], ["O", "2i", 0.2715, 0.8722, 0.2127], ["O", "2i", 0.4907, 0.1588, 0.7018], ["Br", "2i", 0.2769, 0.6818, 0.5177], ["Br", "2i", 0.4388, 0.8245, 0.7968]], "relaxed_in": "r²SCAN+rVV10", "starting_structure": "a measured one from the Crystallography Open Database"}, "values": {"filled_shells": {"C 2p": {"electrons_per_atom": 2.7, "centre_eV": -4.78, "lower_mark_eV": -9.3, "upper_mark_eV": -0.9}, "H 1s": {"electrons_per_atom": 0.7, "centre_eV": -5.62, "lower_mark_eV": -9.7, "upper_mark_eV": -2.5}, "O 2p": {"electrons_per_atom": 4.4, "centre_eV": -3.94, "lower_mark_eV": -7.8, "upper_mark_eV": -0.8}, "Br 4p": {"electrons_per_atom": 5.0, "centre_eV": -2.37, "lower_mark_eV": -5.6, "upper_mark_eV": -0.8}}, "shares_within_0.3_eV_of_the_valence_band_top_percent": {"C 2p": 88, "O 2p": 10, "Br 4p": 1, "the rest": 1}, "shares_within_0.3_eV_of_the_conduction_band_bottom_percent": {"C 2p": 79, "O 2p": 17, "Br 4p": 1, "the rest": 4}, "shares_of_the_highest_filled_state_percent": {"C 2p": 88, "O 2p": 10, "Br 4p": 1, "the rest": 1}, "shares_of_the_lowest_empty_state_percent": {"C 2p": 79, "O 2p": 16, "Br 4p": 1, "the rest": 4}}, "ground_state": {"method": "r²SCAN+rVV10", "program": "our DFT code", "energy_above_hull_meV_per_atom": 283, "magnetic_order": "none"}, "notes_on_the_results": {"notes": ["The remaining notes are on the crystal's structure and ground state.", "Its volume ends 6% smaller than in the measured structure from which it began. The calculation leaves out thermal and zero-point expansion."]}, "run_times": {"this_property": ["Our DFT code, r²SCAN+rVV10 single point with density of states (62 atoms, 36 k-points, 336-point k-mesh for the density of states): 4.7 min on 16 vCPUs (Intel Xeon)."]}}